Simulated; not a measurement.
{"formula": "Sr4RhTaO8", "space_group": "Cmmm", "property": "point defect", "of": {"defect": "O vacancy", "site": ["O", "4i", 0, 0.1642, 0]}, "method": {"name": "HSE06 supercell at one k-point, with the atoms held where r²SCAN left them after a search in PBEsol, and corrected for its size", "program": "VASP 6.6.1, with our DFT code for the band gap and the permittivities, and pydefect 0.10.1 for the correction", "known_error": "Seven anion vacancies' levels were 0.5 eV from measured ones on average."}, "notes": ["Charges from +2 to 0 were calculated, in a supercell of 84 atoms whose images lie 11.1 Å apart. There, at one mean-value k-point, away from Γ, VASP relaxed nine defect structures with PBEsol, and then, with r²SCAN, the best at each charge that the defect held. A relaxation stops, often at its first step in the second functional, once it is predicted to gain under 4 meV more in the first or 8 meV in the second, and that gain is counted. One that runs out of steps may have up to 50 meV left. The size correction (after Kumagai and Oba) uses a static permittivity of 13 to 21 by axis. Of three sites it is on the one that is lowest at a charge of +2, by 0.49 and 0.75 eV in PBEsol. Its other charges were started only there, and on another site its levels may differ.", "VASP then ran HSE06 on three of the defect's structures and on the perfect cell, with the atoms held. Those are the states that were stable in r²SCAN or might become so, and the hybrid hasn't tested any other charge. The valence-band top is the perfect cell's highest level, moved by r²SCAN's step from its k-point to the true top, and the gap of 3.5 eV is HSE06's by our DFT code. These values leave out spin–orbit coupling, which hardly changes the ground state's gap.", "In such a compound of Rh and Ta, HSE06's gap may be too wide as well as too narrow, and the levels' depths err with it.", "The remaining notes are on the crystal's structure and ground state.", "In our tests on compounds of Rh, Ir, Pd, Pt or Au with oxygen or a halogen, the gap in r²SCAN was typically 30 to 50% narrower than HSE06's, which may itself be too wide."], "caution": "Some of these results are doubtful; see the notes after them.", "structure": {"cell": {"a": 5.574, "b": 12.697, "c": 5.568}, "sites": [["Sr", "4i", 0, 0.3524, 0], ["Sr", "4j", 0, 0.1453, 0.5], ["Rh", "2a", 0, 0, 0], ["Ta", "2c", 0.5, 0, 0.5], ["O", "4i", 0, 0.1642, 0], ["O", "4j", 0, 0.34, 0.5], ["O", "8o", 0.2529, 0, 0.2539]], "relaxed_in": "r²SCAN", "starting_structure": "a guess, made by putting other elements into another crystal's structure, and relaxing or resizing it with learned potentials"}, "values": {"host_band_gap_eV": 3.5, "stable_charges": [2, 1, 0], "further_charges_may_be_stable": true, "transition_levels": [{"charges": "+2/+1", "above_valence_band_eV": 0.75, "below_conduction_band_eV": 2.75}, {"charges": "+1/0", "above_valence_band_eV": 1.51, "below_conduction_band_eV": 1.99}]}, "ground_state": {"method": "r²SCAN", "program": "our DFT code", "energy_above_hull_meV_per_atom": 0, "magnetic_order": "none"}, "notes_on_the_results": {"notes": ["As the Fermi level rises through the gap, the defect's charge goes from +2 to +1, then 0. (+2/+1) lies 0.75 eV above the valence-band top and 2.75 eV below the conduction-band bottom. (+1/0) lies 1.51 eV above the valence-band top and 1.99 eV below the conduction-band bottom. No negative state was found to be stable in the gap.", "Counting from the valence-band top, the study from r²SCAN's energies, in the same gap, has (+2/+1) at 0.69 eV; (+1/0) at 1.45 eV.", "At a charge of +2, its nearest Rh (at first 2.09 Å away) moves about 0.05 Å outwards, and its nearest Sr (at first 2.39 Å away) moves about 0.15 Å outwards. At a charge of +1, with one unpaired electron and 67% of the atoms' spin on one Rh, its nearest Rh (at first 2.09 Å away) moves about 0.15 Å inwards, and its nearest Sr (at first 2.39 Å away) moves about 0.1 Å outwards. At a charge of 0, its nearest Rh (at first 2.09 Å away) moves about 0.45 Å inwards, and its nearest Sr (at first 2.39 Å away) moves by under 0.05 Å on average.", "No run was made at a negative charge, since the search stops where PBEsol shows no level of the defect's own for more electrons, so such a state isn't ruled out."]}, "run_times": {"this_property": ["Our DFT code, r²SCAN single point (14 atoms, 48 k-points): 13 s on 4 vCPUs (Intel Xeon).", "Our DFT code, HSE06 single point with band energies (14 atoms, 48 k-points, bands at 3 k-points): 2.2 min on 16 vCPUs (Intel Xeon).", "Our DFT code, r²SCAN single point with band energies (14 atoms, 162 k-points, bands at 4 k-points): 22 s on 4 vCPUs (Intel Xeon).", "Our DFT code, r²SCAN DFPT Γ-point phonons, permittivity and Born charges with their ground state (14 atoms, 96 k-points, further k-points of its own for the field's response): 52 s on 16 vCPUs (AMD EPYC).", "pydefect, finite-size charge corrections, 10 runs: 2 to 4 s each on 4 vCPUs, summing to 24 s.", "Its runs, timed or not, include those on the perfect crystal, and the semilocal search for the defect's structures."]}}